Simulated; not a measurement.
{"formula": "HfO2", "space_group": "Fm-3m", "property": "pair of antisites", "of": {"defect": "Hf and O on each other's sites", "charge": 0}, "method": {"name": "r²SCAN supercell, relaxed in a fixed cell", "program": "dft", "known_error": "It wasn't checked against measurement; in our tests larger cells changed it by up to 0.52 eV, and may change it by more where the two atoms aren't neighbours or leave their sites."}, "notes": ["Only the neutral defect was calculated, though in a crystal with a gap a charged one may cost less.", "The values leave out spin–orbit coupling.", "The remaining notes are on the crystal's structure and ground state.", "The gap in r²SCAN is typically 20 to 30% too narrow, by our tests."], "values": {"energy_to_exchange_two_nearby_atoms_eV": null}, "structure": {"cell": {"a": 5.058}, "sites": [["Hf", "4a", 0, 0, 0], ["O", "8c", 0.25, 0.25, 0.25]], "relaxed_in": "r²SCAN", "starting_structure": "a calculated one from the Materials Project"}, "ground_state": {"method": "r²SCAN", "program": "dft", "energy_above_hull_meV_per_atom": 81, "magnetic_order": "none"}, "notes_on_the_results": {"notes": ["Its energy isn't settled. Of the 17 atoms over 5.1 Å away, it moves 3 by more than the 0.5 Å that is allowed. The largest such move is O's 0.89 Å, so the supercell may be too small for it, or the crystal unstable. The crystal itself has a lower form, into which the defect lets it relax. With both atoms back on their own sites, the supercell of 81 atoms relaxes to 6 meV per atom under the crystal, or 0.49 eV in all. There O has moved furthest, by 0.63 Å, and to within 0.1 Å the space group is P3_1. In a supercell of 81 atoms that repeats every 10.7 Å, the calculation gave 9.91 eV for the exchange of Hf–O (4.19 Å). The swap is set against the supercell relaxed without it, which lies 0.49 eV under the undistorted crystal. A lone swap's energy in this crystal may be very different, so nothing here counts as a value. A learned potential (PET-OMat) gave DFT its first guess. Hf–O (2.19 Å) doesn't count, since on relaxing one of the two atoms goes back to its own site. But the exchange of Hf–O (2.19 Å) then leaves another defect, with an atom of O 2.0 Å from the nearest O site. That takes only about 4.1 eV, on the relaxation's k-points and with no further check, so the crystal may disorder more easily than its swap suggests.", "The remaining notes are on the crystal's structure and ground state.", "The crystal lies 81 meV per atom above another structure of this formula, a measured one (COD 1528988) in space group P2_1/c."]}, "run_times": {"this_property": ["The learned potential PET-OMat, relaxations of a supercell with an antisite pair, 2 runs (81 atoms, 1 defect position): 33 s to 2.6 min each on 16 vCPUs (AMD EPYC).", "r²SCAN relaxation in a fixed cell, 2 runs (81 atoms, 2×2×2 k-mesh): 86 s (10 steps) and 2.4 min (22 steps) on 16 vCPUs (AMD EPYC).", "r²SCAN single point, 3 runs (81 atoms, 2×2×2 k-mesh, spin-polarised): 33 to 65 s each on 16 vCPUs (AMD EPYC), summing to 2.3 min.", "r²SCAN single point (3 atoms, 432 k-points): 2 s on 4 vCPUs (AMD EPYC 9R45).", "r²SCAN single point, 3 runs (81 atoms): from 47 s to 59 s (both of those: 16 k-points) on 16 vCPUs (AMD EPYC), summing to 2.7 min.", "r²SCAN relaxation in a fixed cell (81 atoms, 2×2×2 k-mesh, 9 steps): 42 s on 16 vCPUs (AMD EPYC).", "Together these used 3.4 vCPU-hours.", "Its runs, timed or not, include those on the perfect crystal."]}}